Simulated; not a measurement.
{"formula": "Li3Cr3SiO8", "space_group": "R-3m", "property": "electric field gradients and quadrupole couplings", "method": {"name": "r²SCAN+U (U = 1 eV on Cr)", "program": "dft", "known_error": "In our tests on 74 crystals, none a known magnet or with a U, 83 quadrupole couplings lay typically 10% from the measured ones, but small ones can be far off, and in four salts with nearly degenerate d orbitals Fe's Mössbauer splittings were mostly 1.6 to 3 times too large."}, "notes": ["The gradients are for atoms at rest. Vzz is the tensor's principal value of largest size. A coupling is the size of eQVzz/h, for the isotope's tabulated quadrupole moment Q (Stone, IAEA, INDC(NDS)-0833, 2021). A site's number counts its element's sites in the structure's order.", "The remaining notes are on the crystal's structure and ground state.", "In our tests on oxides, the gap in r²SCAN with a U missed measured ones by 0.5 eV on average, and was about as often too wide as too narrow.", "r²SCAN+U can choose the wrong magnetic order, or give one to a crystal that really has none."], "caution": "Some of these results are doubtful; see the notes after them.", "structure": {"cell": {"a": 5.722, "c": 14.411}, "sites": [["Li", "9d", 0.5, 0, 0.5], ["Cr", "9e", 0.5, 0, 0], ["Si", "3a", 0, 0, 0], ["O", "6c", 0, 0, 0.2577], ["O", "18h", 0.1509, 0.8491, 0.0692]], "relaxed_in": "r²SCAN+U (U = 1 eV on Cr)", "starting_structure": "a calculated one from the Alexandria database"}, "values": {"sites": {"Li": {"Vzz_1e21_V_per_m2": 0.036, "asymmetry": 0.35, "isotope": "7Li", "quadrupole_coupling_size_MHz": 0.035, "highest_NQR_line_MHz": 0.018}, "Cr": {"Vzz_1e21_V_per_m2": 2.17, "asymmetry": 0.48, "isotope": "53Cr", "quadrupole_coupling_size_MHz": 7.87, "highest_NQR_line_MHz": 4.08}, "Si": {"Vzz_1e21_V_per_m2": 0.65, "asymmetry": 0.07}, "O1": {"Vzz_1e21_V_per_m2": -0.76, "asymmetry": 0.23, "isotope": "17O", "quadrupole_coupling_size_MHz": 0.471, "highest_NQR_line_MHz": 0.14}, "O2": {"Vzz_1e21_V_per_m2": 2.72, "asymmetry": 0.95, "isotope": "17O", "quadrupole_coupling_size_MHz": 1.69, "highest_NQR_line_MHz": 0.45}}}, "ground_state": {"method": "r²SCAN+U", "program": "dft", "energy_above_hull_meV_per_atom": 31, "magnetic_order": "antiferromagnetic", "kind_of_order_is_decided_in_this_method": false}, "notes_on_the_results": {"notes": ["The gradients are those of the magnetic state, whose order, uneven filling of the orbitals or slight distortion can give a site a gradient or an asymmetry that the structure's symmetry forbids. Where it makes a site's atoms differ, the largest is given. Vzz runs from +0.032 to +0.036 at Li and from +2.08 to +2.17 at Cr. An NQR line leaves out the hyperfine field of that order, which would split it.", "Where the asymmetry is near 1, Vzz's sign and axis say little.", "The remaining notes are on the crystal's structure and ground state.", "The magnetic order is undecided, since the lowest states are too close to rank with confidence.", "A non-collinear magnetic order, of which none was calculated, is likely to be lower.", "In its magnetic order, a distortion shifts atoms by up to 0.02 Å, which is averaged out in the structure that is given."]}, "run_times": {"this_property": ["r²SCAN+U single point with electric field gradients (30 atoms, 150 k-points, spin-polarised): 2.1 min on 16 vCPUs (Intel Xeon)."]}}